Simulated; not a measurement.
{"property": "how strain changes a hop's barrier", "host": "bcc W", "formula": "W", "defect": "an interstitial B", "symbol": "B_i", "method": "Plane-wave PAW DFT, in a supercell of 128 sites with 4×4×4 k-points, Methfessel–Paxton smearing of 0.2 eV and the defect's own symmetry, at 0 K and without vibrations, dispersion or spin–orbit coupling. The starts are the lowest form and the highest saddle of the lowest path for long-range travel that a search with elastic bands had found in r²SCAN, without strain and with an older build. PBEsol relaxed the atoms to 0.005 eV/Å without strain, and to 0.01 at each strain of the series. The saddle, to twice those forces, came from a minimum-mode search on 2×2×2 k-points that tested its curvature and order once but not its ends, and was mostly followed by relaxations across that mode and our own Newton steps along it. r²SCAN and RPBE each moved the atoms again, without strain. Each method has its own lattice and elastic constants, and its cutoff's middle is 390 eV in PBEsol, 450 eV in r²SCAN and 390 eV in RPBE. Each relaxed cell was searched for lower electronic states of that symmetry. A strained one starts from the unstrained structure and magnetic order, so another form may come lower under strain. Dipoles come from the stress less the perfect supercell's, averaged over the defect's own symmetry.", "known_error": "This kind missed its check against measurements. The main methods missed five measured migration volumes, all small and four of them in metals, by 93% of their mean size on average, and one in its sign. PBEsol came within 15% on average of ten activation volumes of diffusion in Cu, Ag, Au and Al, but those are mostly the vacancy's formation. Five interstitials' anisotropies at rest in bcc metals came within 4% on average, though four were measured only as one range. No compound or saddle's anisotropy was checked. The k-mesh suits the barrier and the migration volume, in which its error mostly cancels, but is coarse for each state's own relaxation volume and dipole. ", "definitions": "Strain and stress are positive in tension. The conventional cell's a lies along x and its b in the plane of x and y, and tensors are listed as xx, yy, zz, yz, xz and xy. The elastic dipole is minus the formation energy's slope in the strain, with the atoms' chemical potentials fixed. The relaxation volume is that energy's slope in the pressure, where 1 Å³ is 6.24 meV/GPa. It's the crystal's change of volume at a fixed number of sites. An atom's listed neighbours are only its nearest, and may leave out bonds that are over about a tenth longer. The barrier is the saddle's energy over the lowest form's, which needn't lie beside it, and leaves out the defect's formation. The migration dipole is the saddle's less the mean over the lowest form's orientations, and a positive migration volume means that pressure raises the barrier. Under biaxial strain the crystal is a film on the named plane with a free face, and under uniaxial stress a bar along the named direction with free sides, both by linear elasticity. Slopes are for the printed orientation under each equivalent plane or direction. The series takes at each sign the one that lowers the energy most, as if the defect could turn, and does so for the form and the saddle separately, so it gives the easiest copy of this hop, which needn't be enough for long-range travel. The barrier's slopes hold only while a strain splits the lowest form's orientations by less than kT.", "notes": [], "host_crystal": {"space_group": "Im-3m", "a_b_c_Å": {"PBEsol": [3.154, 3.154, 3.154], "r²SCAN": [3.169, 3.169, 3.169], "RPBE": [3.197, 3.197, 3.197]}, "volume_per_atom_Å3": {"PBEsol": 15.69, "r²SCAN": 15.91, "RPBE": 16.34}, "bulk_modulus_GPa": {"PBEsol": 322, "r²SCAN": 319, "RPBE": 293}, "elastic_constants_in_PBEsol_GPa": {"C11": 549, "C12": 209, "C44": 149}}, "lowest_form": {"structure_in_PBEsol": {"point_group_within_0.04_Å": "4/mmm", "in_words": "One B lies between the sites, with 2 W at 1.96 Å and 4 W at 2.20 Å. The host's other largest moves are W by 0.39 Å and W by 0.39 Å.", "nearest_atoms_Å": ["B 0.00 0.00 0.00", "W 0.00 1.96 0.00", "W 0.00 -1.96 0.00", "W 1.56 0.00 1.56", "W -1.56 0.00 1.56", "W -1.56 0.00 -1.56", "W 1.56 0.00 -1.56"]}, "Bader_charges_and_volumes_in_PBEsol": "B -1.11 e and 8.0 Å³", "elastic_dipole_eV": {"PBEsol": [12.5, 32.0, 12.5, 0.0, 0.0, 0.0], "r²SCAN": [12.4, 32.2, 12.4, 0.0, 0.0, 0.0], "RPBE": [11.9, 30.3, 11.9, 0.0, 0.0, 0.0]}, "relaxation_volume_Å3": {"PBEsol": 9.4, "r²SCAN": 9.6, "RPBE": 9.9}}, "saddle": {"structure_in_PBEsol": {"point_group_within_0.04_Å": "-42m", "in_words": "One B lies between the sites, with 4 W at 2.03 Å and 4 W at 2.78 Å.", "nearest_atoms_Å": ["B 0.00 0.00 0.00", "W 1.86 0.00 0.81", "W -1.86 0.00 0.81", "W 0.00 1.86 -0.81", "W 0.00 -1.86 -0.81", "W 0.00 -1.55 2.30", "W 0.00 1.55 2.30", "W -1.55 0.00 -2.30", "W 1.55 0.00 -2.30"]}, "Bader_charges_and_volumes_in_PBEsol": "B -0.85 e and 8.1 Å³", "elastic_dipole_eV": {"PBEsol": [27.5, 27.5, 7.0, 0.0, 0.0, 0.0], "r²SCAN": [27.8, 27.8, 7.0, 0.0, 0.0, 0.0], "RPBE": [26.4, 26.4, 6.9, 0.0, 0.0, 0.0]}, "relaxation_volume_Å3": {"PBEsol": 10.3, "r²SCAN": 10.5, "RPBE": 10.9}}, "hop": {"largest_moves_between_its_ends": "B by (0.0, 0.0, 1.6) Å", "barrier_eV": {"PBEsol": 1.63, "r²SCAN": 1.73, "RPBE": 1.59}, "migration_dipole_eV": {"PBEsol": [8.5, 8.5, -12.0, 0.0, 0.0, 0.0], "r²SCAN": [8.8, 8.8, -12.1, 0.0, 0.0, 0.0], "RPBE": [8.4, 8.4, -11.1, 0.0, 0.0, 0.0]}, "migration_volume_Å3": {"PBEsol": 0.8, "r²SCAN": 0.9, "RPBE": 1.0}, "slopes_of_the_barrier": {"meV_per_%_of_biaxial_strain": {"(1 1 0), (1 -1 0)": {"PBEsol": 105, "r²SCAN": 104, "RPBE": 96}, "(1 0 -1), (1 0 1), (0 1 -1), (0 1 1)": {"PBEsol": -82, "r²SCAN": -85, "RPBE": -82}}, "meV_per_%_of_strain_under_uniaxial_stress": {"[1 0 0], [0 1 0]": {"PBEsol": -95, "r²SCAN": -97, "RPBE": -92}, "[0 0 1]": {"PBEsol": 167, "r²SCAN": 167, "RPBE": 157}}}, "classical_rates_with_an_assumed_prefactor_of_1e13_per_s": {"at_400_°C": {"log10_of_hops_per_s": {"PBEsol": 0.8, "r²SCAN": 0.0, "RPBE": 1.1}, "factor_at_1_GPa_of_pressure": {"PBEsol": 0.91, "r²SCAN": 0.91, "RPBE": 0.89}, "range_of_the_methods_in_decades": 1.0}}}, "agreement_of_the_methods": "Each of the defect's volumes and slopes has 3 methods. Of the 7 that aren't close to zero, they agree on every sign, and their range is a median 6% of the largest size.", "series_in_PBEsol": {"hydrostatic_pressure": {"volume_change_%": [-1.5, 0.0, 1.5], "pressure_GPa": [5.0, 0.0, -4.67], "lowest_form": {"mean_distance_from_B_to_its_2_nearest_W_Å": [1.952, 1.962, 1.972]}, "saddle": {"mean_distance_from_B_to_its_4_nearest_W_Å": [2.017, 2.028, 2.038]}, "barrier_eV": [1.657, 1.633, 1.607]}, "biaxial_strain_on_(1 1 0)_unless_another_is_named": {"strain_%": [-2.0, -1.0, 0.0, 1.0, 2.0], "stress_GPa": [-12.59, -5.97, 0.0, 5.35, 10.14], "volume_change_per_unit_strain": 1.17, "lowest_form": {"plane": ["(1 1 0)", "(1 1 0)", null, "(1 0 -1)", "(1 0 -1)"], "mean_distance_from_B_to_its_2_nearest_W_Å": [1.956, 1.958, 1.962, 1.975, 1.988]}, "saddle": {"plane": ["(1 1 0)", "(1 1 0)", null, "(1 0 -1)", "(1 0 -1)"], "mean_distance_from_B_to_its_4_nearest_W_Å": [2.021, 2.024, 2.028, 2.038, 2.049]}, "barrier_eV": [1.505, 1.577, 1.633, 1.647, 1.622]}, "uniaxial_stress_along_[1 0 0]_unless_another_is_named": {"strain_%": [-1.0, 0.0, 1.0], "stress_GPa": [-4.45, 0.0, 4.21], "volume_change_per_unit_strain": 0.45, "lowest_form": {"direction": ["[1 0 0]", null, "[0 1 0]"], "mean_distance_from_B_to_its_2_nearest_W_Å": [1.963, 1.962, 1.972]}, "saddle": {"direction": ["[0 0 1]", null, "[1 0 0]"], "mean_distance_from_B_to_its_4_nearest_W_Å": [2.029, 2.028, 2.033]}, "barrier_eV": [1.544, 1.633, 1.7]}}, "run_times": ["PBEsol relaxation and search for lower states of the perfect supercell, in the DFT code (128 atoms): 61 s on 32 vCPUs (AMD EPYC).", "PBEsol relaxation and search for lower states, in the DFT code (129 atoms): 353 s on 32 vCPUs (AMD EPYC).", "PBEsol relaxations and searches for lower states under strain of the perfect supercell, in the DFT code, 6 runs (128 atoms): 158 to 824 s each on 32 vCPUs (AMD EPYC, Intel Xeon).", "PBEsol relaxations and searches for lower states under strain, in the DFT code, 3 runs (129 atoms): 451 to 1,255 s each on 32 vCPUs (AMD EPYC, Intel Xeon).", "PBEsol saddle search, in the DFT code (129 atoms): 820 s on 32 vCPUs (Intel Xeon).", "PBEsol saddle search and search for lower states, in the DFT code (129 atoms): 502 s on 32 vCPUs (Intel Xeon).", "PBEsol saddle searches and searches for lower states under strain, in the DFT code, 3 runs (129 atoms): 685 to 5,146 s each on 32 vCPUs (AMD EPYC, Intel Xeon).", "r²SCAN relaxation and search for lower states of the perfect supercell, in the DFT code (128 atoms): 78 s on 32 vCPUs (AMD EPYC).", "r²SCAN relaxation and search for lower states, in the DFT code (129 atoms): 422 s on 32 vCPUs (AMD EPYC).", "r²SCAN saddle search and search for lower states, in the DFT code (129 atoms): 438 s on 32 vCPUs (Intel Xeon).", "RPBE relaxation and search for lower states of the perfect supercell, in the DFT code (128 atoms): 65 s on 32 vCPUs (AMD EPYC).", "RPBE relaxation and search for lower states, in the DFT code (129 atoms): 581 s on 32 vCPUs (Intel Xeon).", "RPBE saddle search and search for lower states, in the DFT code (129 atoms): 284 s on 32 vCPUs (AMD EPYC)."]}